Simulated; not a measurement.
{"formula": "Y2ZnS4", "space_group": "Fd-3m", "property": "orbital make-up of the electronic states", "method": {"name": "r²SCAN, with Löwdin's projections of the states", "program": "our DFT code", "known_error": "In our tests on 61 crystals, our DFT code and VASP agreed within 0.05 eV on a centre and 1 point on a share nine times in ten, but another choice of orbitals often changes a share by 10 to 60% of itself, and typically moves a centre by 0.1 eV, or by 0.3 for an early metal's d and 0.7 for a metal's p."}, "notes": ["Our DFT code projects the states on free atoms' orbitals, made orthogonal by Löwdin's method, and our own script averages over energy, so counts and shares are approximate.", "A shell's centre is the mean energy of the middle 80% of its filled states, over all its element's atoms, and its marks are the means around their 10% and 90% points. Its count includes its share of the bonds, so a formally empty shell has one too.", "In our tests against measurement (in arXiv:1505.05245 and arXiv:2007.11150), r²SCAN put the d states of Zn and Cd 1.6 to 3.2 eV too high.", "Energies are from the valence-band top, and states are counted down to −17 eV. A shell may have gaps between its marks, so its centre is a mean and needn't be a level. Weight in a distant band can pull a mark far out, and the centre too.", "The shares of the highest filled and the lowest empty state are means over any states that are degenerate with them. Those within 0.3 eV can differ, since a flatter band nearby can outweigh that state.", "The rest of the states lies in shells that aren't named, such as most elements' outer s, or in no orbital, as between the atoms. Most metals' empty p shells aren't projected on, so their neighbours' counts and shares take in part of that weight.", "The d shell of Y is wide enough to take in part of the neighbours' states, so its weight in the filled states can be too high.", "The remaining notes are on the crystal's structure and ground state.", "A real form can lie above another if it is made at high pressure or temperature. DFT can also misrank two forms, as r²SCAN puts rutile above anatase, and hcp Co above bcc."], "caution": "The crystal's structure or ground state is in some doubt; see the notes after the results.", "values": {"filled_shells": {"Y 4d": {"electrons_per_atom": 1.7, "centre_eV": null, "lower_mark_eV": null, "upper_mark_eV": -1.1}, "Zn 3d": {"electrons_per_atom": 10.0, "centre_eV": -6.03, "lower_mark_eV": -6.1, "upper_mark_eV": -5.7}, "S 3p": {"electrons_per_atom": 4.9, "centre_eV": -1.79, "lower_mark_eV": -3.6, "upper_mark_eV": -0.6}}, "shares_within_0.3_eV_of_the_valence_band_top_percent": {"S 3p": 94, "Y 4d": 3, "Zn 3d": 1, "the rest": 2}, "shares_within_0.3_eV_of_the_conduction_band_bottom_percent": {"Y 4d": 61, "S 3p": 5, "the rest": 33}, "shares_of_the_highest_filled_state_percent": {"S 3p": 97, "Zn 3d": 2, "the rest": 1}, "shares_of_the_lowest_empty_state_percent": {"Y 4d": 63, "the rest": 37}}, "structure": {"origin_choice": 2, "cell": {"a": 10.974}, "sites": [["Y", "16c", 0, 0, 0], ["Zn", "8b", 0.375, 0.375, 0.375], ["S", "32e", 0.2489, 0.2489, 0.2489]], "relaxed_in": "r²SCAN", "starting_structure": "a calculated one from the Materials Project"}, "ground_state": {"method": "r²SCAN", "program": "our DFT code", "energy_above_hull_meV_per_atom": 59, "magnetic_order": "none"}, "notes_on_the_results": {"notes": ["Part of Y 4d lies far down, among the s bands, which pull its lower mark down to −11.6 eV, and can pull its centre too, which comes out at −3.13 eV, so neither is given as a value.", "The remaining notes are on the crystal's structure and ground state.", "Another structure of this formula, one from the Materials Project in space group Pnma, lies 42 meV per atom below the crystal.", "At its size, the gap in r²SCAN is typically 20 to 40% too narrow, by our tests, and can be under half the real one."]}, "run_times": {"this_property": ["Our DFT code, r²SCAN single point with density of states (14 atoms, 4×4×4 k-mesh, 9×9×9 k-mesh for the density of states): 9 s on 16 vCPUs (AMD EPYC)."]}}